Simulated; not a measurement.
{"material": "amorphous SiO₂/largely crystalline HfO₂ with an oxide layer of 50% La and 50% Sr", "family": "dipole layers between amorphous silica and largely crystalline hafnia", "design": {"dopant": "La", "codopant": "Sr", "share": 50}, "added_cations_1e14_per_cm2": {"La": 3.63, "Sr": 3.63}, "method": "Learned potentials made this structure. NEP89 quenched the two films, and PET-MAD relaxed them, and then, with every mass set to 25 u, melted the middle of the stack at 5000 K, held it at 3200 K for 4.5 ps, cooled it to 1400 K in 9 ps and then to 100 K, and relaxed it. r²SCAN at 500 eV (PAW, Γ point, dipole correction) then relaxed it for up to 12 steps, towards 0.12 eV/Å. Atoms tagged 0 stayed where the potentials put them, and those tagged 2 moved as one body. The undoped stacks' and crystalline oxides' values were calculated beforehand in the DFT code, with the same PAW files. A threshold shift is the vacuum step of a blank, which is the same stack with a layer of HfO₂, less this stack's.", "check_against_measurements": "This method missed its check: for six elements, differences between mean shifts were 0.32 V off, where 0.25 was allowed and predicting no change gives 0.44. That supports a large change's direction, and not its size. The other quantities are unchecked. Measured with Sr alone, in other stacks: the most negative of five caps of unknown dose (Kirsch et al., Applied Physics Letters, 2008), whose shifts were 0.25 to 0.6 V in size (Sivasubramani et al., VLSI Symposium 2007).", "limits": "There is no silicon channel, gate metal or fixed charge, and the layer was put at the interface by hand. The potentials have no explicit long-range electrostatics. PET-MAD's energies favour large dipoles more than r²SCAN's do, so it probably exaggerates differences between layers. The slab's free faces can set its gap. The melt's height is fixed by an assumed volume for each oxide, which the added thickness mostly repeats.", "note": "This is one small glass. Its step scatters from glass to glass by 0.6 to 1.2 V, depending on the layer, so only the mean of many is a prediction. A state's shares are as the DFT code divides it among the atoms, and another division would give other shares.", "zero_of_the_shifts": "The blank only adds HfO₂ to HfO₂, which should shift nothing, yet its vacuum step lies 0.26 ± 0.05 V from that of the stack with no layer, for an unknown cause. So the zero of these shifts is unsure by about that much, and those from the blank were mostly more negative than the measured ones.", "threshold_shift_of_all_cells_V": {"mean": -0.976, "standard_error": 0.083, "cells": 127, "mean_from_the_stack_with_no_layer": -0.716}, "r2SCAN": {"vacuum_step_hafnia_less_silica_eV": 0.087, "slab_gap_eV": 3.639, "highest_filled_state_shares": {"O": 0.95, "Si": 0.0, "Hf": 0.04, "La": 0.0, "Sr": 0.0}, "lowest_empty_state_shares": {"O": 0.71, "Si": 0.2, "Hf": 0.01, "La": 0.06, "Sr": 0.02}, "threshold_shift_V": -1.502, "largest_force_left_eV_per_angstrom": 0.071, "dopants": {"La": {"effective_coordination_number": 5.09, "oxygen_bond_angstrom": 2.418, "share_of_its_oxygens_on_Si": 0.56, "share_of_its_oxygens_on_Hf": 0.5}, "Sr": {"effective_coordination_number": 5.78, "oxygen_bond_angstrom": 2.588, "share_of_its_oxygens_on_Si": 0.52, "share_of_its_oxygens_on_Hf": 0.57}}, "Si_O_Si_bridges": 42, "oxygens_on_one_Si": 12, "O_O_bonds": 0}, "structure_from_the_learned_potentials": {"cell_angstrom": [10.5, 10.5, 29.0], "elements": "O O O O O Si Si O Si Si Si O Si Si O O O Si O Si Si O O Si Si Si O O O O O Si O O O O O O O O Si O O O Si O O O O O O O O Si O O O Si Si O Si Si Si O Si O Si O O O O O Hf O O O Hf O Hf O O O O O O O Hf O O O Hf Hf O O O O Hf O O O O O O Hf Hf O Hf O Hf O O Hf O O Hf Hf O O Hf O Hf O Hf O Hf O Hf O O Hf O Hf O O Hf O O O O O O O Hf Hf La O O O O La La O O Sr Sr Sr O La O Sr O O", "tags": "101011000000111100101101001100010011001110100001010111001011010010110110211222221212112212212221212111111112222111222112211211122212121221211211111111111111111111", "positions_angstrom": [[1.092, 8.78, 11.272], [6.463, 9.793, 5.093], [8.344, 6.083, 12.172], [7.145, 3.904, 5.474], [4.576, 2.078, 13.172], [9.358, 0.776, 8.859], [5.062, 9.721, 5.931], [4.737, 3.018, 6.017], [2.286, 0.317, 6.011], [1.471, 7.931, 7.28], [6.609, 5.971, 8.366], [3.157, 4.156, 7.747], [2.468, 5.2, 11.937], [7.877, 5.226, 16.594], [1.209, 8.073, 8.862], [3.899, 4.604, 12.409], [5.326, 6.929, 7.992], [5.747, 4.28, 6.209], [2.469, 6.76, 12.274], [3.699, 2.698, 7.207], [0.145, 8.544, 9.978], [5.067, 2.986, 10.756], [3.79, 0.089, 5.375], [5.014, 3.381, 12.34], [8.681, 3.822, 6.042], [6.807, 9.943, 8.361], [9.484, 7.409, 10.162], [3.877, 8.529, 11.0], [4.597, 8.189, 5.822], [6.177, 4.528, 7.76], [0.676, 4.201, 8.386], [4.043, 2.048, 9.938], [8.748, 3.639, 7.662], [8.982, 10.395, 5.154], [8.904, 4.714, 17.764], [7.034, 6.141, 9.932], [1.889, 9.407, 6.723], [8.011, 6.479, 7.646], [9.777, 2.181, 9.583], [7.726, 0.701, 8.856], [2.149, 4.078, 9.072], [4.516, 2.015, 8.426], [1.364, 4.464, 12.894], [9.978, 0.842, 7.37], [9.97, 1.032, 5.754], [5.452, 10.163, 7.47], [8.366, 7.775, 5.331], [8.489, 6.384, 15.619], [2.732, 6.909, 7.028], [9.946, 9.976, 9.631], [0.962, 0.732, 5.147], [2.589, 3.157, 14.873], [2.516, 2.673, 9.884], [2.52, 8.331, 11.944], [9.45, 2.54, 5.395], [2.49, 1.681, 6.884], [5.679, 9.938, 12.29], [7.912, 9.303, 5.672], [4.959, 9.78, 10.886], [6.116, 9.376, 9.754], [9.066, 6.73, 6.386], [8.579, 6.108, 10.604], [4.341, 6.862, 6.682], [4.889, 5.607, 5.777], [1.539, 4.382, 14.608], [9.337, 5.275, 5.704], [9.726, 3.681, 8.936], [3.984, 0.551, 10.533], [0.046, 7.358, 6.716], [2.251, 5.13, 10.309], [9.237, 4.7, 10.092], [7.828, 9.237, 7.306], [9.634, 9.46, 22.367], [9.552, 5.932, 20.265], [7.093, 6.175, 19.836], [0.247, 0.71, 22.087], [6.966, 7.71, 23.458], [5.814, 2.46, 23.897], [4.375, 2.458, 22.377], [3.006, 9.452, 23.839], [1.502, 2.388, 20.185], [0.562, 5.96, 23.903], [2.167, 5.73, 15.248], [5.815, 5.963, 23.897], [9.504, 7.874, 18.091], [8.979, 2.454, 20.072], [6.967, 4.211, 23.463], [3.005, 5.955, 23.851], [4.478, 7.666, 18.305], [0.248, 4.208, 22.09], [9.632, 2.46, 22.37], [2.799, 7.647, 19.634], [2.969, 0.708, 21.892], [5.495, 4.208, 22.081], [3.006, 2.451, 23.856], [3.602, 0.309, 15.241], [9.633, 5.96, 22.366], [4.079, 2.464, 20.138], [0.563, 2.458, 23.907], [6.56, 3.882, 18.972], [6.499, 1.004, 18.753], [3.933, 0.716, 18.21], [4.148, 9.482, 20.205], [5.183, 2.526, 18.394], [8.33, 4.361, 19.756], [5.881, 9.339, 16.604], [0.336, 9.434, 18.442], [5.496, 7.706, 22.072], [4.378, 5.956, 22.376], [2.972, 7.696, 21.891], [8.254, 2.464, 23.835], [8.459, 7.66, 19.769], [7.048, 9.132, 19.468], [4.137, 6.062, 20.335], [1.715, 7.706, 23.476], [1.713, 4.205, 23.483], [8.222, 4.21, 21.878], [1.019, 1.157, 15.361], [6.865, 7.821, 15.705], [8.222, 0.714, 21.878], [6.963, 0.711, 23.46], [1.781, 8.139, 17.747], [2.558, 0.758, 19.818], [8.254, 9.461, 23.828], [2.517, 4.002, 19.576], [4.168, 4.413, 18.238], [8.238, 0.576, 19.662], [2.97, 4.198, 21.899], [0.564, 9.458, 23.904], [4.379, 9.456, 22.369], [9.255, 0.331, 17.978], [1.715, 0.706, 23.478], [7.339, 8.978, 14.26], [0.25, 7.711, 22.082], [5.414, 5.842, 18.838], [5.815, 9.46, 23.89], [8.254, 5.964, 23.83], [1.46, 0.559, 17.966], [8.225, 7.708, 21.875], [9.506, 9.484, 20.231], [5.376, 7.03, 14.738], [5.493, 0.71, 22.075], [2.667, 1.674, 16.59], [5.355, 9.654, 18.554], [9.65, 1.993, 16.265], [1.775, 5.886, 19.364], [2.651, 9.149, 13.301], [1.97, 3.248, 17.715], [4.747, 2.43, 16.479], [6.166, 0.562, 14.471], [2.435, 0.999, 13.495], [6.519, 6.038, 17.084], [0.019, 4.048, 15.105], [6.302, 7.507, 12.515], [0.524, 6.01, 17.239], [4.708, 4.573, 15.336], [6.308, 4.045, 12.98], [8.5, 4.074, 13.639], [8.224, 1.766, 14.473], [3.286, 8.282, 15.606], [1.6, 9.38, 20.018], [7.42, 3.971, 15.714]]}, "structure_after_r2SCAN": {"cell_angstrom": [10.5, 10.5, 29.0], "elements": "O O O O O Si Si O Si Si Si O Si Si O O O Si O Si Si O O Si Si Si O O O O O Si O O O O O O O O Si O O O Si O O O O O O O O Si O O O Si Si O Si Si Si O Si O Si O O O O O Hf O O O Hf O Hf O O O O O O O Hf O O O Hf Hf O O O O Hf O O O O O O Hf Hf O Hf O Hf O O Hf O O Hf Hf O O Hf O Hf O Hf O Hf O Hf O O Hf O Hf O O Hf O O O O O O O Hf Hf La O O O O La La O O Sr Sr Sr O La O Sr O O", "tags": "101011000000111100101101001100010011001110100001010111001011010010110110211222221212112212212221212111111112222111222112211211122212121221211211111111111111111111", "positions_angstrom": [[1.045, 8.751, 11.27], [6.463, 9.793, 5.093], [8.467, 6.198, 12.131], [7.145, 3.904, 5.474], [4.824, 2.22, 13.103], [9.355, 0.79, 8.862], [5.062, 9.721, 5.931], [4.737, 3.018, 6.017], [2.286, 0.317, 6.011], [1.471, 7.931, 7.28], [6.609, 5.971, 8.366], [3.157, 4.156, 7.747], [2.55, 5.263, 11.874], [8.073, 5.384, 16.524], [1.224, 8.111, 8.85], [3.991, 4.677, 12.3], [5.326, 6.929, 7.992], [5.747, 4.28, 6.209], [2.56, 6.812, 12.236], [3.699, 2.698, 7.207], [0.137, 8.559, 9.955], [5.159, 3.087, 10.658], [3.79, 0.089, 5.375], [5.176, 3.526, 12.24], [8.681, 3.822, 6.042], [6.807, 9.943, 8.361], [9.469, 7.435, 10.037], [3.794, 8.618, 10.863], [4.597, 8.189, 5.822], [6.177, 4.528, 7.76], [0.676, 4.201, 8.386], [4.091, 2.122, 9.947], [8.748, 3.639, 7.662], [8.982, 10.395, 5.154], [9.141, 4.79, 17.613], [7.047, 6.148, 9.924], [1.889, 9.407, 6.723], [8.011, 6.479, 7.646], [9.776, 2.193, 9.584], [7.725, 0.714, 8.828], [2.155, 4.111, 9.071], [4.516, 2.015, 8.426], [1.458, 4.507, 12.816], [9.978, 0.842, 7.37], [9.97, 1.032, 5.754], [5.452, 10.163, 7.47], [8.366, 7.775, 5.331], [8.701, 6.398, 15.397], [2.732, 6.909, 7.028], [9.952, 10.001, 9.626], [0.962, 0.732, 5.147], [2.76, 3.2, 14.737], [2.554, 2.732, 9.907], [2.513, 8.375, 11.891], [9.45, 2.54, 5.395], [2.49, 1.681, 6.884], [5.618, 9.897, 12.301], [7.912, 9.303, 5.672], [4.937, 9.805, 10.879], [6.116, 9.405, 9.754], [9.066, 6.73, 6.386], [8.61, 6.144, 10.564], [4.341, 6.862, 6.682], [4.889, 5.607, 5.777], [1.701, 4.423, 14.515], [9.337, 5.275, 5.704], [9.728, 3.689, 8.937], [4.03, 0.649, 10.587], [0.046, 7.358, 6.716], [2.279, 5.213, 10.248], [9.25, 4.726, 10.07], [7.828, 9.237, 7.306], [9.88, 9.546, 22.216], [9.783, 6.022, 20.094], [7.291, 6.214, 19.852], [0.493, 0.796, 21.936], [7.212, 7.795, 23.307], [6.06, 2.546, 23.746], [4.621, 2.544, 22.226], [3.252, 9.537, 23.688], [1.754, 2.504, 20.031], [0.808, 6.046, 23.752], [2.351, 5.768, 15.133], [6.061, 6.049, 23.746], [9.696, 7.955, 17.933], [9.19, 2.528, 19.904], [7.212, 4.296, 23.312], [3.251, 6.04, 23.7], [4.7, 7.769, 18.179], [0.494, 4.294, 21.939], [9.878, 2.546, 22.219], [3.026, 7.735, 19.492], [3.215, 0.794, 21.741], [5.741, 4.294, 21.93], [3.252, 2.536, 23.705], [3.83, 0.352, 15.094], [9.879, 6.046, 22.215], [4.336, 2.573, 19.968], [0.809, 2.543, 23.756], [6.805, 3.995, 18.779], [6.718, 1.104, 18.628], [4.147, 0.796, 18.066], [4.376, 9.579, 20.065], [5.428, 2.631, 18.222], [8.555, 4.445, 19.626], [6.143, 9.485, 16.474], [0.545, 9.5, 18.319], [5.742, 7.792, 21.921], [4.623, 6.042, 22.226], [3.218, 7.782, 21.74], [8.499, 2.55, 23.684], [8.645, 7.722, 19.621], [7.259, 9.222, 19.348], [4.349, 6.116, 20.18], [1.96, 7.791, 23.325], [1.959, 4.291, 23.332], [8.468, 4.296, 21.727], [1.245, 1.191, 15.241], [7.12, 7.958, 15.597], [8.468, 0.8, 21.727], [7.209, 0.796, 23.309], [1.996, 8.214, 17.615], [2.78, 0.852, 19.681], [8.5, 9.546, 23.677], [2.801, 4.102, 19.437], [4.456, 4.54, 18.012], [8.446, 0.641, 19.535], [3.216, 4.284, 21.748], [0.81, 9.544, 23.753], [4.625, 9.542, 22.218], [9.454, 0.375, 17.85], [1.961, 0.792, 23.327], [7.534, 9.065, 14.102], [0.496, 7.796, 21.931], [5.671, 5.946, 18.732], [6.061, 9.546, 23.739], [8.5, 6.05, 23.679], [1.656, 0.641, 17.841], [8.47, 7.794, 21.724], [9.727, 9.537, 20.082], [5.591, 7.106, 14.738], [5.739, 0.796, 21.924], [2.895, 1.709, 16.473], [5.579, 9.755, 18.428], [9.91, 2.044, 16.214], [2.015, 5.964, 19.217], [2.676, 9.2, 13.233], [2.298, 3.307, 17.576], [4.987, 2.439, 16.31], [6.315, 0.676, 14.446], [2.644, 1.056, 13.372], [6.957, 6.415, 17.169], [0.202, 4.111, 15.067], [6.387, 7.518, 12.482], [0.741, 6.087, 17.122], [4.804, 4.637, 15.294], [6.462, 4.28, 12.778], [8.598, 4.27, 13.69], [8.386, 1.959, 14.498], [3.458, 8.335, 15.498], [1.824, 9.464, 19.885], [7.358, 4.208, 15.707]]}, "run_times": ["melt and quench of 2 cells with the learned potential PET-MAD, 64 runs (162 atoms): 2,197 to 5,242 s each on 4 vCPUs (AMD EPYC, Intel Xeon).", "r²SCAN relaxation, 128 runs (162 atoms): 117 to 1,333 s each on 16 vCPUs (AMD EPYC, Intel Xeon).", "HSE06 single point, 4 runs (162 atoms): 443 to 691 s each on 16 vCPUs (AMD EPYC)."]}